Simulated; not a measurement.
{"formula": "YPt5Al2", "space_group": "I4/mmm", "property": "phonon-limited electrical resistivity", "method": {"name": "Harmonic phonons and their coupling to the electrons by linear response in PBEsol, with spin–orbit coupling, and then the Boltzmann equation, whose result our own script scales to the converged plasma energy", "program": "dft", "known_error": "In our tests on 16 heavy metals it gave 0.6 to 1.3 times the measured resistivities, and typically 0.85 times."}, "notes": ["The mesh of phonons stands for a supercell 11 Å wide. The electrons' smearing of 0.4 eV, with which the phonons were calculated, can hide a weak charge-density wave. For the sums over the Fermi surface, the phonons and their coupling were interpolated onto a much denser mesh.", "The resistivity that is given without an axis is the inverse of the conductivity's mean over directions, the mean free path is a mean too, and the plasma energy a root mean square.", "In our tests on 19 superconductors, which were without spin–orbit coupling, λ in PBEsol missed the value inferred from experiment by a factor of 1.4 on average.", "It's in PBEsol since we don't run r²SCAN's linear response with spin–orbit coupling."], "caution": "Some of these results are doubtful; see the notes after them.", "values": {"resistivity_300K_microohm_cm": 13, "resistivity_by_axis_300K_microohm_cm": {"a": 14, "c": 11}, "resistivity_rise_300K_percent_per_K": 0.35, "resistivity_77K_microohm_cm": 2.4, "resistivity_of_8nm_wire_along_best_of_three_axes_300K_microohm_cm": 39, "current_weighted_mean_free_path_300K_nm": 21, "drude_lifetime_300K_fs": 27, "electronic_thermal_conductivity_by_wiedemann_franz_300K_W_per_m_K": 57, "plasma_energy_eV": 3.8, "plasma_energy_by_axis_eV": {"a": 3.6, "c": 4.1}, "root_mean_square_fermi_speed_1e6_m_per_s": 0.65, "states_of_both_spins_at_fermi_level_per_eV_per_atom": 0.2, "electron_phonon_coupling_lambda": 0.16, "transport_electron_phonon_coupling": 0.16, "phonon_energy_below_which_half_of_the_transport_coupling_lies_meV": 12, "phonon_energy_below_which_half_of_the_resistivity_at_77K_lies_meV": 11}, "structure": {"cell": {"a": 4.092, "c": 15.086}, "sites": [["Y", "2a", 0, 0, 0], ["Pt", "2b", 0, 0, 0.5], ["Pt", "8g", 0, 0.5, 0.1443], ["Al", "4e", 0, 0, 0.2522]], "relaxed_in": "r²SCAN", "starting_structure": "a calculated one from the Materials Cloud three-dimensional crystals database, as copied in the data set Massive Atomic Diversity"}, "ground_state": {"method": "r²SCAN", "program": "dft", "energy_above_hull_meV_per_atom": 0, "magnetic_order": "none"}, "notes_on_the_results": {"notes": ["The values aren't for the structure given, but for the one to which it relaxes again in PBEsol without spin–orbit coupling, where its volume is 1.7% smaller.", "In μΩ cm, the resistivity is 1207 times the transport coupling, λ_tr, over the square of the plasma energy in eV, times 0.97 for how fully 300 K excites the phonons, and times 0.99 for the rest: the current favours the states that scatter least, and the bands change within kT of the Fermi level. The rise with temperature and the value at 77 K are by Ziman's formula, which at 77 K lay 10 to 80% above the full Boltzmann equation in our tests.", "The wire is a square one along c, the best of three directions at right angles, whose walls scatter every electron diffusely. Wires in other directions may differ: in our two tests on cubic metals, they gave up to 7% more in NiAl, and about twice as much in ReO₃.", "The mean free path isn't scaled to the converged plasma energy, and its convergence with the mesh for the Fermi surface wasn't checked. With an eighth of the points on the mesh for the Fermi surface, the resistivity comes out within 1%, and the wire's differs by 1%. The full mesh's density of states is within 3% of the converged one. The phonons' own mesh wasn't refined. The phonons were calculated directly at none of the wavevectors that would double the primitive cell, so an instability there could be missed."]}, "run_times": {"this_property": ["PBEsol single point, 2 runs (8 atoms): 5 s (64 k-points) and 7 s (800 k-points) on 4 vCPUs (AMD EPYC).", "PBEsol relaxation (8 atoms, 400 k-points, 5 steps): 11 s on 4 vCPUs (AMD EPYC).", "PBEsol+SOC DFPT electron–phonon coupling with its ground state, Boltzmann resistivity and Eliashberg equations (8 atoms, 243 k-points, 9-point q-mesh, 4,608-point fine k- and q-mesh): 68 min on 60 vCPUs (Intel Xeon).", "Together these used 69 vCPU-hours."]}}